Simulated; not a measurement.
{"formula": "K2Mg(SeO4)2·6H2O", "space_group": "P2_1/c", "property": "spin–orbit splittings at the band edges", "method": {"name": "r²SCAN with spin–orbit coupling", "program": "dft", "known_error": "In our tests on 11 semiconductors with no atom heavier than tellurium, r²SCAN's split-off energies were typically 5% under the measured ones (in Carrier and Wei, arXiv:cond-mat/0403409), while its gaps are usually too narrow, and its spin splittings have had only one test against measurement (Sakano et al., arXiv:1205.3005)."}, "notes": ["The bands, and so the gap, were made self-consistent with spin–orbit coupling, with no atom moved.", "The crystal has an inversion, which with time reversal keeps every level twofold, so no band's spins are split.", "Coordinates of k are in the reciprocal axes of the conventional cell.", "The remaining notes are on the crystal's structure and ground state.", "The gap in r²SCAN is typically 20 to 30% too narrow, by our tests."], "values": {"r²SCAN_gap_without_the_coupling_eV": 4.95, "r²SCAN_gap_with_the_coupling_eV": 4.95, "valence_top_at": "near k = (0.33, 0.17, −0.33)", "conduction_bottom_at": "Γ", "valence_spin_splitting_meV": 0, "valence_spin_splitting_coefficient_α_eV_Å": 0, "conduction_spin_splitting_meV": 0, "conduction_spin_splitting_coefficient_α_eV_Å": 0}, "structure": {"cell": {"a": 6.248, "b": 12.329, "c": 9.191, "beta": 103.8}, "sites": [["K", "4e", 0.3367, 0.1626, 0.6367], ["Mg", "2a", 0, 0, 0], ["H", "4e", 0.0029, 0.1884, 0.8599], ["H", "4e", 0.0741, 0.5993, 0.7627], ["H", "4e", 0.097, 0.1224, 0.249], ["H", "4e", 0.3185, 0.0819, 0.2146], ["H", "4e", 0.338, 0.5576, 0.396], ["H", "4e", 0.3399, 0.64, 0.5268], ["Se", "4e", 0.2788, 0.6339, 0.0868], ["O", "4e", 0.0306, 0.113, 0.8345], ["O", "4e", 0.0349, 0.6746, 0.1069], ["O", "4e", 0.1684, 0.1064, 0.1675], ["O", "4e", 0.2543, 0.5714, 0.9262], ["O", "4e", 0.2899, 0.5675, 0.4893], ["O", "4e", 0.3926, 0.5499, 0.2232], ["O", "4e", 0.4457, 0.7388, 0.0951]], "relaxed_in": "r²SCAN", "starting_structure": "a measured one from the Crystallography Open Database"}, "ground_state": {"method": "r²SCAN", "program": "dft", "energy_above_hull_meV_per_atom": 0, "magnetic_order": "none"}, "notes_on_the_results": {"notes": ["Without the coupling, neither edge is a threefold level that lies clear of the other bands, so no split-off energy is given."]}, "run_times": {"this_property": ["r²SCAN+SOC single point with band energies (62 atoms, 12 k-points, with a search for the band edges over many further k-points): 34 s on 16 vCPUs (AMD EPYC)."]}}